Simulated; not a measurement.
{"formula": "Ti2N", "space_group": "I4_1/amd", "property": "surface energy and work function", "of": {"face": "(0 0 1)", "termination": "Ti, with N at 0.17 Å beneath it as cut"}, "method": {"name": "r²SCAN on a slab", "program": "dft", "known_error": "In our r²SCAN tests, work functions were 0.2 eV too low on average and up to 0.7 (37 faces of 16 crystals), and five elements' mean surface energies within 21% of measurement; compounds' are untested."}, "notes": ["The surface stress is rough: in our test on one face of a metal, it went from 0.8 to 1.9 N/m with the mesh and the thickness.", "The cut breaks 47.0 Ti–Ti (2.79 to 3.28 Å) and 11.7 Ti–N (2.05 Å) bonds per nm², for the two new faces together.", "The slab is bare and stoichiometric. A learned potential (PET-OMat) chose its cut and starting positions, from which r²SCAN relaxed it. A reconstruction may have been missed, and no other thickness was tried.", "The remaining notes are on the crystal's structure and ground state.", "A real form can lie above another if it is made at high pressure or temperature. DFT can also misrank two forms, as r²SCAN puts rutile above anatase, and hcp Co above bcc."], "caution": "The crystal's structure or ground state is in some doubt; see the notes after the results.", "structure": {"origin_choice": 2, "cell": {"a": 4.128, "c": 8.856}, "sites": [["Ti", "8e", 0, 0.25, 0.1061], ["N", "4a", 0, 0.75, 0.125]], "relaxed_in": "r²SCAN", "starting_structure": "a measured one from the Crystallography Open Database", "slab": {"atoms": 24, "thickness_A": 17.7, "surface_cell": {"a": 4.13, "b": 4.13, "gamma": 90.0}}}, "values": {"surface_energy_J_per_m2": 2.06, "work_function_eV": 3.59, "tensile_surface_stress_averaged_over_directions_N_per_m": 3.2, "outer_atoms_move_out_from_slab_middle_A": {"Ti": -0.25}}, "ground_state": {"method": "r²SCAN", "program": "dft", "energy_above_hull_meV_per_atom": 16, "magnetic_order": "none"}, "notes_on_the_results": {"notes": ["The remaining notes are on the crystal's structure and ground state.", "The crystal lies 16 meV per atom above another structure of this formula, a measured one (COD 1100031) in space group P4_2/mnm."]}, "run_times": {"this_property": ["The learned potential PET-OMat, first guess at the structure, which DFT may not use (6 atoms): 7 s on 4 vCPUs (AMD EPYC).", "The learned potential PET-OMat, screening and relaxations of candidate slabs, 4 runs (at most 112 atoms): from 24 s (1 face) to 2.2 min (12 faces) on 16 vCPUs, summing to 3.8 min.", "r²SCAN relaxation in a fixed cell, 4 runs (cell with vacuum): from 22 s (24 atoms, 81 k-points, 5 steps) to 72 s (60 atoms, 35 k-points, 5 steps) on 16 vCPUs (AMD EPYC), summing to 2.6 min.", "r²SCAN single point, 5 runs: from 20 s (24 atoms, 196 k-points, cell with vacuum) to 74 s (60 atoms, 70 k-points, cell with vacuum) on 16 vCPUs (AMD EPYC), summing to 3.5 min.", "r²SCAN single point, 3 runs (6 atoms): from 25 s (2,940 k-points) to 31 s (3,528 k-points) on 4 vCPUs (AMD EPYC), summing to 82 s.", "Together these used 2.7 vCPU-hours.", "These runs were for 4 cuts of its faces together."]}}